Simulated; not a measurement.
{"formula": "Mg3RuO6", "space_group": "R-3", "property": "orbital make-up of the electronic states", "method": {"name": "r²SCAN, with Löwdin's projections of the states", "program": "our DFT code", "known_error": "In our tests on 61 crystals, our DFT code and VASP agreed within 0.05 eV on a centre and 1 point on a share nine times in ten, but another choice of orbitals often changes a share by 10 to 60% of itself, and typically moves a centre by 0.1 eV, or by 0.3 for an early metal's d and 0.7 for a metal's p."}, "notes": ["Our DFT code projects the states on free atoms' orbitals, made orthogonal by Löwdin's method, and our own script averages over energy, so counts and shares are approximate.", "A shell's centre is the mean energy of the middle 80% of its filled states, over all its element's atoms, and its marks are the means around their 10% and 90% points. Its count includes its share of the bonds, so a formally empty shell has one too.", "What a shell has below the lowest energy that is counted, as in the 2s bands of N, O and F, is left out, so its count can be short.", "Energies are from the Fermi level, and states are counted down to −12 eV. A shell may have gaps between its marks, so its centre is a mean and needn't be a level. Weight in a distant band can pull a mark far out, and the centre too.", "Densities of states are of both spins, and are converged to about 5%, except beside narrow peaks and in dips. Those at the Fermi level are averaged over about 0.1 eV, so beside a steep edge they take in its tail.", "The rest of the states lies in shells that aren't named, such as most elements' outer s, or in no orbital, as between the atoms. Most metals' empty p shells aren't projected on, so their neighbours' counts and shares take in part of that weight.", "The remaining notes are on the crystal's structure and ground state.", "Without a U, r²SCAN can turn an insulating oxide or halide with moments into a metal.", "r²SCAN can give a metal moments that are too large, or that the real one lacks, and can choose the wrong order."], "caution": "The crystal's structure or ground state is in some doubt; see the notes after the results.", "values": {"filled_shells": {"Ru 4d": {"electrons_per_atom": 5.4, "centre_eV": -4.92, "lower_mark_eV": -6.3, "upper_mark_eV": -0.6}, "O 2p": {"electrons_per_atom": 5.1, "centre_eV": -2.77, "lower_mark_eV": -5.7, "upper_mark_eV": -1.0}}, "states_at_the_fermi_level_per_eV_per_atom": 0.31, "mean_states_per_eV_per_atom_in_ranges_from_the_fermi_level": {"−1.5 to 0 eV": 0.61, "−0.3 to 0 eV": 0.36, "0 to 0.3 eV": 0.32, "0 to 1.5 eV": 0.23}, "shares_at_the_fermi_level_percent": {"O 2p": 59, "Ru 4d": 37, "the rest": 4}, "states_at_the_fermi_level_per_eV_per_atom_of_its_element": {"Ru 4d": 1.15, "O 2p": 0.31}}, "structure": {"cell": {"a": 8.556, "c": 10.108}, "sites": [["Mg", "18f", 0.0415, 0.2671, 0.2052], ["Ru", "3a", 0, 0, 0], ["Ru", "3b", 0, 0, 0.5], ["O", "18f", 0.0218, 0.1869, 0.8846], ["O", "18f", 0.0226, 0.1973, 0.3977]], "relaxed_in": "r²SCAN", "starting_structure": "a calculated one from the Alexandria database"}, "ground_state": {"method": "r²SCAN", "program": "our DFT code", "energy_above_hull_meV_per_atom": 59, "magnetic_order": "ferromagnetic"}, "notes_on_the_results": {"notes": ["Within 1.5 eV of the Fermi level the density of states, per eV and atom and averaged over about 0.1 eV, is highest (1.26) at −1.15 eV. It stays above half of that from −2.68 to −0.93 eV. Unaveraged, it is under 0.002, as in a gap or a very light band, from about +0.38 to +0.78 eV.", "The remaining notes are on the crystal's structure and ground state.", "The Ru ions lie on a symmetry axis and, by a rough count from the net moment, may have their d level partly filled. Uniform strains that split it led to no clearly lower state, but no run started from a Jahn–Teller distortion that alternates from ion to ion. So r²SCAN could have missed a gap that needs such a distortion, or an order of the orbitals or charges.", "The ground state leaves out spin–orbit coupling, which is strong on Ru, and can change or remove the moments, and with them the order and any gap."]}, "run_times": {"this_property": ["Our DFT code, r²SCAN single point with density of states (20 atoms, 6×6×6 k-mesh, 11×11×11 k-mesh for the density of states, spin-polarised): 73 s on 16 vCPUs (AMD EPYC)."]}}